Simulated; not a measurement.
{"formula": "ZnCrO(PO4)", "space_group": "C2/c", "property": "orbital make-up of the electronic states", "method": {"name": "r²SCAN+U (U = 1 eV on Cr), with Löwdin's projections of the states", "program": "our DFT code", "known_error": "In our tests on eleven compounds of Cr to Ni, VASP's U, which acts on other orbitals than our DFT code's, gave the d states 1 to 9 points more of the valence edge, in one made the lowest empty state another band's, and moved the d states' centre up by up to 0.4 eV and the anion's p down by up to 0.6 in the five where those were compared, while another choice of orbitals often changes a share by 10 to 60% of itself."}, "notes": ["Our DFT code projects the states on free atoms' orbitals, made orthogonal by Löwdin's method, and our own script averages over energy, so counts and shares are approximate.", "A shell's centre is the mean energy of the middle 80% of its filled states, over all its element's atoms, and its marks are the means around their 10% and 90% points. Its count includes its share of the bonds, so a formally empty shell has one too.", "What a shell has below the lowest energy that is counted, as in the 2s bands of N, O and F, is left out, so its count can be short.", "In our tests against measurement (in arXiv:1505.05245 and arXiv:2007.11150), r²SCAN put the d states of Zn and Cd 1.6 to 3.2 eV too high.", "Energies are from the valence-band top, and states are counted down to −12 eV, or −17 for Zn 3d. A shell may have gaps between its marks, so its centre is a mean and needn't be a level. Weight in a distant band can pull a mark far out, and the centre too.", "The U lowers the filled states of the shell that it acts on and raises the empty ones, so these figures depend on its size.", "The shares of the highest filled and the lowest empty state are means over any states that are degenerate with them. Those within 0.3 eV can differ, since a flatter band nearby can outweigh that state.", "The rest of the states lies in shells that aren't named, such as most elements' outer s, or in no orbital, as between the atoms. Most metals' empty p shells aren't projected on, so their neighbours' counts and shares take in part of that weight.", "The remaining notes are on the crystal's structure and ground state.", "In our tests on oxides, the gap in r²SCAN with a U missed measured ones by 0.5 eV on average, and was about as often too wide as too narrow.", "r²SCAN+U can choose the wrong magnetic order, or give one to a crystal that really has none."], "values": {"filled_shells": {"Zn 3d": {"electrons_per_atom": 9.9, "centre_eV": -5.78, "lower_mark_eV": -6.8, "upper_mark_eV": -3.8}, "Cr 3d": {"electrons_per_atom": 4.0, "centre_eV": -2.6, "lower_mark_eV": -6.3, "upper_mark_eV": -0.4}, "P 3p": {"electrons_per_atom": 1.1, "centre_eV": -6.95, "lower_mark_eV": -8.0, "upper_mark_eV": -3.9}, "O 2p": {"electrons_per_atom": 5.1, "centre_eV": -4.46, "lower_mark_eV": -8.0, "upper_mark_eV": -1.8}}, "shares_within_0.3_eV_of_the_valence_band_top_percent": {"O 2p": 50, "Cr 3d": 45, "Zn 3d": 2, "the rest": 4}, "shares_within_0.3_eV_of_the_conduction_band_bottom_percent": {"Cr 3d": 74, "O 2p": 13, "P 3p": 1, "the rest": 12}, "shares_of_the_highest_filled_state_percent": {"O 2p": 54, "Cr 3d": 40, "Zn 3d": 2, "the rest": 4}, "shares_of_the_lowest_empty_state_percent": {"Cr 3d": 75, "O 2p": 8, "P 3p": 2, "the rest": 15}}, "structure": {"cell": {"a": 7.211, "b": 7.954, "c": 7.12, "beta": 118.22}, "sites": [["Zn", "4e", 0, 0.3135, 0.25], ["Cr", "4a", 0, 0, 0], ["P", "4e", 0, 0.6479, 0.25], ["O", "4e", 0, 0.0842, 0.25], ["O", "8f", 0.0272, 0.2445, 0.5864], ["O", "8f", 0.1836, 0.4806, 0.8592]], "relaxed_in": "r²SCAN+U (U = 1 eV on Cr)", "starting_structure": "a calculated one from the Materials Project"}, "ground_state": {"method": "r²SCAN+U", "program": "our DFT code", "energy_above_hull_meV_per_atom": 54, "magnetic_order": "antiferromagnetic"}, "notes_on_the_results": {"notes": ["The remaining notes are on the crystal's structure and ground state.", "The crystal's relaxation began in space group Cc with 16 atoms in the primitive cell, and ended within 0.03 Å of the higher symmetry of space group C2/c."]}, "run_times": {"this_property": ["Our DFT code, r²SCAN+U single point with density of states (32 atoms, 4×4×4 k-mesh, 567-point k-mesh for the density of states, spin-polarised): 2.9 min on 16 vCPUs (AMD EPYC)."]}}